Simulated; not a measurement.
{"formula": "Rb3GaF6", "space_group": "P2_1/c", "property": "band gap", "method": {"name": "HSE06, without phonons or spin–orbit coupling, but for the values that name the coupling", "program": "dft"}, "notes": ["Coordinates of k are in the reciprocal axes of the conventional cell."], "structure": {"cell": {"a": 6.308, "b": 6.395, "c": 10.926, "beta": 124.75}, "sites": [["Rb", "2a", 0, 0, 0], ["Rb", "4e", 0.2589, 0.036, 0.7508], ["Ga", "2d", 0.5, 0, 0.5], ["F", "4e", 0.2276, 0.0229, 0.2946], ["F", "4e", 0.2885, 0.6699, 0.032], ["F", "4e", 0.3755, 0.2434, 0.5406]], "relaxed_in": "r²SCAN", "starting_structure": "a calculated one from the Alexandria database"}, "values": {"band_gap_eV": 8.24, "gap_type": "indirect", "valence_top_at": "zone-boundary point k = (0, 0.5, 0.5)", "conduction_bottom_at": "Γ", "least_direct_gap_eV": 8.29, "least_direct_gap_at": "Γ", "band_gap_with_spin_orbit_eV": 8.24}, "ground_state": {"method": "r²SCAN", "program": "dft", "energy_above_hull_meV_per_atom": 7, "band_gap_eV": 6.89, "magnetic_order": "none"}, "notes_on_the_results": {"notes": ["Spin–orbit coupling doesn't change the gap in r²SCAN on this structure, and so is taken not to change HSE06's.", "The remaining notes are on the crystal's structure and ground state.", "The crystal lies 7 meV per atom above another structure of this formula, one built by analogy with a form of Rb₂KGaF₆, in space group I4/m."], "on_the_method": {"known_error": "In our tests on 19 halides to which it gave over 6 eV, HSE06 was 2 eV narrower than the measured gap on average."}}, "run_times": {"this_property": ["HSE06 single point with band energies (20 atoms, 18 k-points, bands at 7 k-points): 24 s on 16 vCPUs (Intel Xeon).", "r²SCAN+SOC single point with band energies (20 atoms, 24 k-points, with a search for the band edges over many further k-points): 11 s on 16 vCPUs (Intel Xeon).", "Together these used 9.3 vCPU-minutes.", "Of these, the runs added for a study of the band edges with spin–orbit coupling (methods run: r²SCAN+SOC) used 2.9 vCPU-minutes.", "A calculation may also rest on runs that weren't added for it."]}}